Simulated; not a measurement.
{"formula": "TiPd2Au", "space_group": "P4/mmm", "property": "Bader charges", "method": {"name": "r²SCAN, with Bader's analysis of the density", "program": "our DFT code", "known_error": "In our tests on over 100 crystals, our DFT code's and VASP's mean charges of an element differed by 0.01 e in the median, and by about 0.3 e at most, in perchlorates, where our DFT code's match a calculation with all the electrons."}, "notes": ["A Bader charge is not an oxidation state: in a salt it's usually smaller, and in an alloy it also counts how the atoms share the space.", "Our own script averages the atoms' charges, and gives any maximum of the density on a bond between two like atoms of a non-metal or metalloid to those atoms.", "Electrons between the atoms, as in an electride, count as an atom's unless the density has a maximum there.", "The values leave out spin–orbit coupling."], "values": {"mean_charges_e": {"Ti": 1.59, "Pd": -0.59, "Au": -0.42}, "mean_basin_volumes_Å3": {"Ti": 9.7, "Pd": 17.5, "Au": 18.5}}, "structure": {"cell": {"a": 3.333, "c": 5.684}, "sites": [["Ti", "1a", 0, 0, 0], ["Pd", "2h", 0.5, 0.5, 0.2384], ["Au", "1b", 0, 0, 0.5]], "relaxed_in": "r²SCAN", "starting_structure": "a calculated one from the Alexandria database"}, "ground_state": {"method": "r²SCAN", "program": "our DFT code", "energy_above_hull_meV_per_atom": 59, "magnetic_order": "none"}, "run_times": {"this_property": ["Our DFT code, r²SCAN single point with Bader charges (4 atoms, 3,136 k-points): 33 s on 4 vCPUs (Intel Xeon)."]}}